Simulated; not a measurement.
{"formula": "ZnS", "space_group": "F-43m", "property": "sound speeds, the Debye temperature, and rough estimates of the thermal conductivity", "method": {"name": "Christoffel's equation for sound, starting from the crystal as relaxed in revPBE+D3", "program": "dft", "run_in": "revPBE+D3", "by_quantity": ["Debye temperature, longitudinal speed of sound, transverse speed of sound: revPBE+D3, from the elastic constants"], "in_general": "The elastic constants, from strained cells in the ground state's own method, give the speeds and the Debye temperature. Cahill's model gives the conductivity of a glass, and Slack's formula a rough one for the crystal, with no scattering calculated and the anharmonicity guessed from Poisson's ratio. In our test on 51 measured crystals, with r²SCAN's elastic constants, Slack's was typically off by a factor of 2.6, either way. The ground state's own program gives the stresses. Our own scripts fit the elastic constants to them, and apply the published formulas."}, "structure": {"cell": {"a": 5.352}, "sites": [["Zn", "4a", 0, 0, 0], ["S", "4c", 0.25, 0.25, 0.25]], "relaxed_in": "revPBE+D3", "starting_structure": "a measured one from the Crystallography Open Database"}, "values": {"longitudinal_sound_speed_of_a_polycrystal_in_km/s": 5.34, "shear_sound_speed_of_a_polycrystal_in_km/s": 2.75, "Debye_mean_of_the_sound_speeds_in_km/s": 3.04, "highest_sound_speed_in_any_direction_in_km/s": 5.74, "lowest_sound_speed_in_any_direction_in_km/s": 2.09, "acoustic_impedance_of_a_polycrystal_in_MRayl": 22.6, "Debye_temperature_from_the_elastic_constants_in_K": 338, "least_lattice_thermal_conductivity_at_300_K_by_Cahill's_model_in_W/(m_K)": 0.76, "lattice_thermal_conductivity_at_300_K_by_Slack's_formula_in_W/(m_K)": 8.9}, "notes_on_the_results": {"notes": ["Sound, from the elastic constants by the DFT code's revPBE+D3: in a polycrystal 5.34 km/s lengthwise and 2.75 in shear, from a bulk modulus of 78.0 GPa, a shear modulus of 31.9 GPa and a density of 4.22 g/cm³. Its acoustic impedance is 22.6 MRayl.", "The three waves' speeds in km/s are 4.93, 3.30 and 3.30 along a. Over all directions they range from 2.09 to 5.74.", "Debye temperature: 338 K, from a mean speed of 3.04 km/s, which is over the single crystal's directions and weights the slowest waves most.", "Cahill's model gives 0.76 W/(m K) at 300 K for the conductivity that its lattice would have as a glass, which is roughly the least that it could have.", "Slack's formula gives 8.9 W/(m K) at 300 K, for 2 atoms in the primitive cell and a Grüneisen parameter of 1.90, which is only guessed from Poisson's ratio, 0.32. No scattering of phonons was calculated."]}, "run_times": {"this_calculation": ["revPBE+D3 relaxation in a fixed cell for the elastic constants, 2 runs (2 atoms, 8×8×8 k-mesh, 3 steps): 7 s each on 4 vCPUs (Intel Xeon)."]}}